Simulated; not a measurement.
{"formula": "Na4ZnP2", "space_group": "R-3m", "property": "relaxed structure and formation energy", "method": {"name": "r²SCAN+rVV10", "program": "dft", "known_error": "On compounds with a large volume per atom in our tests, it missed measured formation enthalpies by 0.06 eV per atom and volumes by 1.7% on average. Its competing phases and elements may have used any of our builds. Put on one zero, their energies agreed within 0.13 meV per atom in nine of ten, but about one magnetic run in fifty ended in another state."}, "notes": ["A learned potential took the relaxation's first steps, and DFT finished it. No distortion of lower symmetry was looked for, except any that an order of spins or orbitals brings, so the crystal may be unstable against one.", "The hull is built from a list of measured and predicted phases of these elements, in the same method. Most of those were relaxed by a learned potential and then loosely by DFT, which in a few left the potential's cell as it was.", "A label such as Na1 counts that element's sites, in the structure's order.", "The formation energy is relative to bcc Na, hcp Zn and black P (measured enthalpies usually start from red P or else from white P, which lies higher).", "Our list of phases has no other structure of this formula, so none was compared.", "The gap in r²SCAN+rVV10 is typically 20 to 30% too narrow, by our tests."], "values": {"formation_energy_eV_per_atom": -0.491, "energy_above_hull_meV_per_atom": 19, "cohesive_energy_eV_per_atom": 2.39, "band_gap_eV": 1.34, "gap_is_direct": false, "least_direct_gap_eV": 1.47, "density_g_per_cm3": 2.12, "volume_Å3_per_atom": 24.51, "magnetic_order": "none", "dimensions_of_bonding": 3, "is_polar": false, "nearest_neighbours_Å": {"Zn–P": 2.19, "Na–P": 2.88}, "neighbours": {"Na1": "4 P (1 at 2.88 and 3 at 2.98 Å) [NaP₄ tetrahedron]", "Na2": "3 P at 2.93 Å [NaP₃, with angles of 115°]", "Zn": "2 P at 2.19 Å (180° apart)", "P": "1 Zn at 2.19 Å and 7 Na (1 at 2.88, 3 at 2.93 and 3 at 2.98 Å) [PZnNa₇ cube]"}, "shortest_distances_of_other_pairs_Å": {"Na–Na": 3.23, "Na–Zn": 3.24}, "lowest_mixture_of_other_formulas": [{"formula": "Na11Zn2P5", "space_group": "P-1", "share_of_atoms": 0.857, "formation_energy_eV_per_atom": -0.506, "structure_is_by_analogy": true}, {"formula": "NaZnP", "space_group": "P6_3/mmc", "share_of_atoms": 0.143, "formation_energy_eV_per_atom": -0.534, "structure_is_by_analogy": true}], "energy_above_that_mixture_meV_per_atom": 19}, "structure": {"cell": {"a": 4.943, "c": 24.331}, "sites": [["Na", "6c", 0, 0, 0.208], ["Na", "6c", 0, 0, 0.3963], ["Zn", "3a", 0, 0, 0], ["P", "6c", 0, 0, 0.0899]], "relaxed_in": "r²SCAN+rVV10", "before_relaxation": {"source": "a calculated one, made by putting other elements into a structure from the Materials Project or the Crystallography Open Database and relaxing it with the learned potential PET-OMat", "space_group": "R-3m", "cell": {"a": 4.975, "c": 24.65}, "sites": [["Na", "6c", 0, 0, 0.2082], ["Na", "6c", 0, 0, 0.3969], ["Zn", "3a", 0, 0, 0], ["P", "6c", 0, 0, 0.0899]]}}, "notes_on_the_results": {"notes": ["Through its 4 P, Na1 shares edges with 6 Na, and corners with 12 Na (Na–P–Na 103 to 176°). Through its 3 P, Na2 shares edges with 3 Na, and corners with 12 Na (Na–P–Na 103 to 176°). That count leaves out Zn.", "The relaxed crystal is itself among the listed phases, one built by analogy with a form of Na₄HgP₂.", "No moments survive from a start with parallel spins.", "The band gap is indirect, from the zone-boundary point k = (0, 0, 1.5) to Γ. The least direct gap lies at Γ. Here k is in the reciprocal axes of the conventional cell."]}, "run_times": {"relaxation_and_ground_state": ["r²SCAN+rVV10 single point, 2 runs (7 atoms): 4 s (256 k-points) and 11 s (64 k-points, spin-polarised) on 4 vCPUs (AMD EPYC).", "r²SCAN+rVV10 relaxation (7 atoms, 64 k-points, 5 steps): 7 s on 4 vCPUs (Intel Xeon 6975P-C).", "r²SCAN+rVV10 single point with band energies, 2 runs (7 atoms, 64 k-points): 9 s (bands at 56 k-points) and 9 s (bands at 13 k-points) on 4 vCPUs (AMD EPYC).", "Together these used 2.7 vCPU-minutes."]}}